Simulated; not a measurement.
{"material": "amorphous SiO₂/largely crystalline HfO₂ with an oxide layer of 75% Rb and 25% Ge", "family": "dipole layers between amorphous silica and largely crystalline hafnia", "design": {"dopant": "Rb", "codopant": "Ge", "share": 25}, "added_cations_1e14_per_cm2": {"Ge": 1.81, "Rb": 5.44}, "method": "Learned potentials made this structure. NEP89 quenched the two films, and PET-MAD relaxed them, and then, with every mass set to 25 u, melted the middle of the stack at 5000 K, held it at 3200 K for 4.5 ps, cooled it to 1400 K in 9 ps and then to 100 K, and relaxed it. r²SCAN at 500 eV (PAW, Γ point, dipole correction) then relaxed it for up to 12 steps, towards 0.12 eV/Å. Atoms tagged 0 stayed where the potentials put them, and those tagged 2 moved as one body. The undoped stacks' and crystalline oxides' values were calculated beforehand in the DFT code, with the same PAW files. A threshold shift is the vacuum step of a blank, which is the same stack with a layer of HfO₂, less this stack's.", "check_against_measurements": "This method missed its check: for six elements, differences between mean shifts were 0.32 V off, where 0.25 was allowed and predicting no change gives 0.44. That supports a large change's direction, and not its size. The other quantities are unchecked. No measured shift was compared for Ge. No measured shift was compared for Rb.", "limits": "There is no silicon channel, gate metal or fixed charge, and the layer was put at the interface by hand. The potentials have no explicit long-range electrostatics. PET-MAD's energies favour large dipoles more than r²SCAN's do, so it probably exaggerates differences between layers. The slab's free faces can set its gap. The melt's height is fixed by an assumed volume for each oxide, which the added thickness mostly repeats.", "note": "This is one small glass. Its step scatters from glass to glass by 0.6 to 1.2 V, depending on the layer, so only the mean of many is a prediction. A state's shares are as the DFT code divides it among the atoms, and another division would give other shares.", "zero_of_the_shifts": "The blank only adds HfO₂ to HfO₂, which should shift nothing, yet its vacuum step lies 0.26 ± 0.05 V from that of the stack with no layer, for an unknown cause. So the zero of these shifts is unsure by about that much, and those from the blank were mostly more negative than the measured ones.", "threshold_shift_of_all_cells_V": {"mean": -1.638, "standard_error": 0.102, "cells": 123, "mean_from_the_stack_with_no_layer": -1.373}, "r2SCAN": {"vacuum_step_hafnia_less_silica_eV": 0.149, "slab_gap_eV": 3.906, "highest_filled_state_shares": {"O": 0.95, "Si": 0.0, "Hf": 0.05, "Rb": 0.0, "Ge": 0.0}, "lowest_empty_state_shares": {"O": 0.65, "Si": 0.16, "Hf": 0.02, "Rb": 0.12, "Ge": 0.05}, "threshold_shift_V": -1.649, "largest_force_left_eV_per_angstrom": 0.088, "dopants": {"Ge": {"effective_coordination_number": 3.94, "oxygen_bond_angstrom": 1.759, "share_of_its_oxygens_on_Si": 0.5, "share_of_its_oxygens_on_Hf": 0.5}, "Rb": {"effective_coordination_number": 5.37, "oxygen_bond_angstrom": 2.88, "share_of_its_oxygens_on_Si": 0.62, "share_of_its_oxygens_on_Hf": 0.45}}, "Si_O_Si_bridges": 43, "oxygens_on_one_Si": 10, "O_O_bonds": 0}, "structure_from_the_learned_potentials": {"cell_angstrom": [10.5, 10.5, 29.0], "elements": "O Si O O O O Si O O O Si O O O Si O O Si O Si O Si O O O Si O Si Si O Si Si O O O O Si O O O O O Si O O O O O Si Si Si Si O O O O O O O O Si O O Si Si Si O O Si O Si O O Hf O Hf Hf Hf Hf O Hf O Hf Hf O O Hf O Hf O Hf O Hf O O Hf O O O Hf O Hf O O O O O O O O O O Hf O O O O O O O O O O O Hf Hf Hf O Hf O O Hf O O O O Hf O Hf O Hf O O O Rb Ge O O Rb O Rb Rb O Rb Ge O Rb O O", "tags": "010100001001101001000101011101000010001111011110110101011011111010010011112211221221121212112222111112212221122121222111122212211112121112222121111111111111111", "positions_angstrom": [[2.121, 7.28, 5.052], [6.505, 8.543, 9.768], [10.264, 1.556, 7.787], [6.075, 1.694, 18.292], [2.691, 8.242, 7.542], [8.355, 8.876, 6.607], [4.831, 10.38, 5.936], [0.05, 10.174, 5.826], [6.573, 1.502, 11.842], [6.27, 8.581, 8.175], [0.687, 0.964, 6.564], [3.531, 0.697, 9.723], [4.966, 5.044, 10.931], [10.127, 7.461, 5.423], [1.494, 8.119, 11.205], [0.096, 8.623, 7.839], [5.405, 4.219, 6.202], [6.088, 5.47, 9.84], [1.073, 3.748, 7.392], [0.381, 2.865, 8.546], [3.674, 9.359, 5.358], [8.72, 4.057, 10.456], [3.021, 3.514, 5.529], [7.955, 9.189, 10.145], [0.8, 4.905, 5.068], [6.318, 4.628, 16.581], [9.054, 6.064, 14.006], [5.28, 1.747, 12.789], [0.868, 6.426, 5.636], [6.497, 3.288, 15.69], [1.425, 3.586, 5.817], [3.498, 0.993, 8.159], [4.831, 1.484, 5.462], [4.603, 10.494, 7.528], [8.845, 2.678, 11.38], [6.742, 6.724, 6.445], [9.913, 8.779, 6.377], [4.023, 2.496, 7.761], [7.226, 4.329, 9.841], [1.832, 4.915, 13.987], [8.823, 0.066, 12.158], [8.995, 5.36, 11.388], [6.857, 8.356, 6.689], [4.161, 5.948, 13.272], [1.891, 7.05, 12.322], [9.684, 3.839, 9.186], [6.73, 5.521, 12.783], [1.055, 6.288, 7.255], [2.543, 6.261, 13.662], [8.292, 6.172, 12.675], [1.317, 7.613, 8.145], [8.89, 9.053, 11.486], [0.813, 2.128, 5.414], [0.008, 8.81, 11.32], [2.126, 0.716, 7.306], [4.131, 0.751, 12.174], [4.951, 3.354, 12.893], [6.137, 9.443, 5.693], [8.222, 1.977, 13.872], [1.508, 7.376, 9.731], [3.954, 10.2, 10.909], [1.406, 2.502, 9.675], [2.68, 7.462, 14.83], [5.452, 5.758, 6.816], [8.126, 1.545, 12.3], [3.242, 7.932, 6.024], [4.287, 6.706, 6.209], [6.576, 6.972, 10.183], [4.372, 2.923, 6.218], [5.309, 5.519, 8.422], [5.22, 4.973, 12.551], [8.229, 7.828, 12.309], [4.433, 4.481, 20.16], [7.871, 5.761, 18.697], [2.601, 3.321, 21.927], [4.352, 4.735, 22.412], [4.362, 5.788, 18.498], [9.735, 2.918, 19.752], [4.351, 9.982, 22.426], [6.106, 5.847, 22.132], [6.094, 8.345, 19.83], [9.6, 3.317, 21.931], [0.851, 4.733, 22.412], [2.672, 8.418, 19.802], [7.818, 7.211, 20.195], [2.601, 0.595, 22.13], [9.533, 8.313, 19.844], [4.35, 8.608, 23.898], [0.704, 0.165, 18.378], [7.848, 3.36, 23.885], [4.402, 0.597, 18.774], [7.786, 4.456, 20.282], [9.602, 2.066, 23.514], [2.601, 8.569, 21.942], [4.348, 3.363, 23.883], [0.852, 9.981, 22.426], [7.924, 1.92, 19.971], [9.436, 9.584, 18.276], [4.268, 7.19, 20.02], [0.687, 5.658, 18.555], [3.082, 1.981, 18.061], [7.853, 4.733, 22.416], [0.851, 6.167, 23.943], [7.817, 9.739, 20.239], [4.352, 0.924, 23.943], [6.099, 3.323, 21.928], [6.099, 8.57, 21.943], [1.008, 1.85, 19.729], [9.483, 6.901, 18.368], [0.852, 0.923, 23.944], [0.854, 3.362, 23.883], [3.103, 7.42, 17.784], [2.602, 7.314, 23.522], [4.403, 9.708, 20.346], [7.857, 6.167, 23.946], [9.601, 0.59, 22.135], [6.104, 0.595, 22.132], [1.004, 7.208, 19.815], [9.607, 4.358, 18.341], [6.135, 6.894, 18.364], [0.735, 9.699, 20.196], [9.603, 5.845, 22.128], [9.6, 8.566, 21.941], [4.352, 6.168, 23.942], [6.157, 3.035, 19.86], [7.85, 9.98, 22.428], [6.102, 2.071, 23.513], [0.908, 6.293, 16.643], [2.666, 3.115, 19.713], [6.173, 4.307, 18.226], [2.681, 9.97, 18.523], [2.602, 2.072, 23.512], [6.019, 9.678, 18.293], [2.6, 5.847, 22.127], [0.85, 4.369, 20.272], [7.62, 0.551, 16.294], [7.803, 0.49, 18.456], [7.852, 0.922, 23.948], [9.603, 7.313, 23.522], [0.852, 8.608, 23.898], [6.103, 7.316, 23.524], [2.561, 4.703, 18.34], [7.847, 8.607, 23.899], [1.086, 9.224, 16.659], [5.427, 8.03, 15.695], [1.914, 7.704, 16.44], [2.633, 9.305, 11.238], [5.573, 1.179, 14.289], [2.685, 4.789, 9.546], [7.627, 5.544, 16.589], [1.143, 1.523, 11.997], [3.232, 3.312, 15.666], [4.882, 5.353, 16.417], [9.97, 4.133, 15.379], [7.029, 1.697, 15.196], [9.638, 1.557, 18.113], [9.111, 8.088, 15.773], [5.269, 9.306, 10.557], [4.389, 1.936, 20.265]]}, "structure_after_r2SCAN": {"cell_angstrom": [10.5, 10.5, 29.0], "elements": "O Si O O O O Si O O O Si O O O Si O O Si O Si O Si O O O Si O Si Si O Si Si O O O O Si O O O O O Si O O O O O Si Si Si Si O O O O O O O O Si O O Si Si Si O O Si O Si O O Hf O Hf Hf Hf Hf O Hf O Hf Hf O O Hf O Hf O Hf O Hf O O Hf O O O Hf O Hf O O O O O O O O O O Hf O O O O O O O O O O O Hf Hf Hf O Hf O O Hf O O O O Hf O Hf O Hf O O O Rb Ge O O Rb O Rb Rb O Rb Ge O Rb O O", "tags": "010100001001101001000101011101000010001111011110110101011011111010010011112211221221121212112222111112212221122121222111122212211112121112222121111111111111111", "positions_angstrom": [[2.121, 7.28, 5.052], [6.504, 8.486, 9.771], [10.264, 1.556, 7.787], [6.268, 1.354, 18.206], [2.691, 8.242, 7.542], [8.355, 8.876, 6.607], [4.831, 10.38, 5.936], [0.05, 10.174, 5.826], [6.648, 1.362, 11.776], [6.27, 8.581, 8.175], [0.687, 0.964, 6.564], [3.52, 0.657, 9.714], [5.008, 4.883, 10.913], [10.127, 7.461, 5.423], [1.541, 8.023, 11.203], [0.096, 8.623, 7.839], [5.405, 4.219, 6.202], [6.093, 5.408, 9.833], [1.073, 3.748, 7.392], [0.381, 2.865, 8.546], [3.674, 9.359, 5.358], [8.728, 4.004, 10.415], [3.021, 3.514, 5.529], [7.986, 9.055, 10.136], [0.8, 4.905, 5.068], [6.466, 4.32, 16.522], [9.168, 5.9, 13.942], [5.383, 1.584, 12.764], [0.868, 6.426, 5.636], [6.629, 2.982, 15.634], [1.425, 3.586, 5.817], [3.498, 0.993, 8.159], [4.831, 1.484, 5.462], [4.603, 10.494, 7.528], [8.862, 2.622, 11.324], [6.742, 6.724, 6.445], [9.913, 8.779, 6.377], [4.023, 2.496, 7.761], [7.248, 4.289, 9.784], [1.937, 4.644, 13.698], [8.905, -0.04, 12.073], [9.045, 5.311, 11.317], [6.857, 8.356, 6.689], [4.264, 5.781, 13.234], [2.004, 6.902, 12.242], [9.681, 3.826, 9.138], [6.821, 5.363, 12.733], [1.055, 6.288, 7.255], [2.634, 6.042, 13.548], [8.361, 6.063, 12.643], [1.317, 7.613, 8.145], [8.928, 8.926, 11.476], [0.813, 2.128, 5.414], [0.031, 8.617, 11.346], [2.126, 0.716, 7.306], [4.169, 0.679, 12.154], [5.066, 3.194, 12.894], [6.137, 9.443, 5.693], [8.33, 1.813, 13.8], [1.533, 7.33, 9.707], [3.946, 10.146, 10.891], [1.406, 2.52, 9.681], [2.744, 7.166, 14.757], [5.452, 5.758, 6.816], [8.208, 1.427, 12.222], [3.242, 7.932, 6.024], [4.287, 6.706, 6.209], [6.527, 6.917, 10.196], [4.372, 2.923, 6.218], [5.309, 5.519, 8.422], [5.316, 4.801, 12.526], [8.242, 7.723, 12.323], [4.628, 4.11, 20.084], [8.058, 5.408, 18.631], [2.797, 2.932, 21.845], [4.548, 4.346, 22.331], [4.54, 5.439, 18.45], [9.915, 2.561, 19.673], [4.547, 9.594, 22.345], [6.302, 5.458, 22.051], [6.288, 7.992, 19.749], [9.796, 2.928, 21.849], [1.047, 4.344, 22.331], [2.864, 8.072, 19.729], [8.011, 6.84, 20.117], [2.797, 0.206, 22.049], [9.722, 7.953, 19.766], [4.546, 8.22, 23.816], [0.89, -0.182, 18.32], [8.043, 2.971, 23.804], [4.596, 0.247, 18.688], [7.98, 4.077, 20.191], [9.798, 1.678, 23.433], [2.796, 8.18, 21.861], [4.544, 2.974, 23.802], [1.048, 9.592, 22.345], [8.111, 1.549, 19.891], [9.619, 9.236, 18.206], [4.444, 6.827, 19.946], [0.871, 5.296, 18.501], [3.288, 1.652, 17.965], [8.049, 4.344, 22.335], [1.047, 5.778, 23.862], [8.002, 9.366, 20.152], [4.548, 0.535, 23.862], [6.294, 2.934, 21.847], [6.295, 8.182, 21.862], [1.198, 1.49, 19.646], [9.677, 6.541, 18.293], [1.048, 0.534, 23.863], [1.05, 2.973, 23.802], [3.286, 7.087, 17.697], [2.798, 6.925, 23.44], [4.604, 9.342, 20.25], [8.053, 5.778, 23.865], [9.797, 0.201, 22.054], [6.299, 0.206, 22.051], [1.204, 6.853, 19.727], [9.793, 3.999, 18.256], [6.317, 6.548, 18.299], [0.924, 9.331, 20.117], [9.799, 5.456, 22.047], [9.795, 8.178, 21.86], [4.547, 5.779, 23.86], [6.342, 2.675, 19.781], [8.046, 9.592, 22.347], [6.298, 1.682, 23.432], [1.104, 5.909, 16.568], [2.858, 2.75, 19.634], [6.334, 3.973, 18.153], [2.864, 9.635, 18.453], [2.798, 1.683, 23.431], [6.221, 9.328, 18.199], [2.796, 5.458, 22.046], [1.035, 3.999, 20.186], [7.804, 0.233, 16.177], [7.994, 0.142, 18.384], [8.048, 0.533, 23.866], [9.799, 6.924, 23.44], [1.048, 8.22, 23.816], [6.299, 6.927, 23.442], [2.749, 4.358, 18.275], [8.043, 8.218, 23.818], [1.253, 8.885, 16.597], [5.59, 7.724, 15.658], [2.062, 7.356, 16.397], [2.653, 9.223, 11.223], [5.709, 0.935, 14.219], [2.687, 4.803, 9.583], [7.786, 5.218, 16.516], [1.382, 2.226, 12.271], [3.285, 3.099, 15.64], [5.035, 5.04, 16.344], [10.022, 3.921, 15.311], [7.178, 1.411, 15.134], [9.827, 1.21, 18.029], [9.246, 7.862, 15.747], [5.276, 9.265, 10.538], [4.573, 1.565, 20.181]]}, "run_times": ["melt and quench of 2 cells with the learned potential PET-MAD, 64 runs (159 atoms): 2,054 to 6,371 s each on 4 vCPUs (AMD EPYC, Intel Xeon).", "r²SCAN relaxation, 125 runs (159 atoms): 105 to 773 s each on 16 vCPUs (AMD EPYC, Intel Xeon).", "HSE06 single point, 4 runs (159 atoms): 440 to 1,208 s each on 16 vCPUs (AMD EPYC, Intel Xeon)."]}